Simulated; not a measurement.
{"formula": "Ba3Cr2SbO9", "space_group": "Ama2", "property": "lattice thermal conductivity", "of": {"temperature_K": 300}, "method": {"name": "harmonic phonons by finite displacements in r²SCAN+U", "program": "Our DFT code for the forces and phonopy 4.13 for the interpolation, with our own scripts for the force constants and sums", "known_error": "In our tests of r²SCAN, 11 of 136 crystals with a measured structure had an imaginary mode, and in 7 crystals whose lowest mode was at 20i to 73i cm⁻¹, VASP's lay within 9 cm⁻¹ of it."}, "notes": ["Wavevectors q are in the reciprocal axes of the conventional cell.", "The values leave out spin–orbit coupling.", "The remaining notes are on the crystal's structure and ground state.", "The crystal's structure is within 0.1 Å of space group P6_3/mmc.", "In our tests on oxides, the gap in r²SCAN with a U missed measured ones by 0.5 eV on average, and was about as often too wide as too narrow.", "r²SCAN+U can choose the wrong magnetic order, or give one to a crystal that really has none.", "With a U, an order of the d orbitals can distort a crystal far more than it really does."], "caution": "Some of these results are doubtful; see the notes after them.", "values": {"conductivity_W_per_m_K": null}, "structure": {"cell": {"a": 14.053, "b": 9.942, "c": 5.72}, "sites": [["Ba", "4b", 0.25, 0.0016, 0], ["Ba", "8c", 0.0959, 0.1669, 0.4965], ["Cr", "8c", 0.1588, 0.3344, 0.999], ["Sb", "4a", 0, 0, 0.9971], ["O", "4b", 0.25, 0.2602, 0.2181], ["O", "4b", 0.25, 0.2628, 0.7838], ["O", "4b", 0.25, 0.4808, 0.9973], ["O", "8c", 0.0804, 0.4174, 0.2478], ["O", "8c", 0.081, 0.1635, 0.9962], ["O", "8c", 0.0811, 0.4182, 0.7425]], "relaxed_in": "r²SCAN+U (U = 1 eV on Cr)", "starting_structure": "a guess, made by putting other elements into another crystal's structure, and relaxing or resizing it with learned potentials"}, "ground_state": {"method": "r²SCAN+U", "program": "our DFT code", "energy_above_hull_meV_per_atom": 7, "magnetic_order": "ferromagnetic"}, "notes_on_the_results": {"notes": ["No conductivity was calculated, since the Boltzmann equation needs every phonon to be real.", "With so small a gap the electrons are smeared by 0.15 eV, as a metal's are, which can put some of them across it.", "There are imaginary modes at 2 of the 6 wavevectors that were calculated. The lowest calculated mode is 160i cm⁻¹ at q = (0, 1/2, 1/2). It has 83% of its kinetic energy on O and 16% on Cr. O moves furthest. So the crystal would distort at 0 K, unless zero-point motion prevents it. Heat can make such a structure stable, which harmonic phonons can't show.", "Its d or f orbitals are ordered, and how its modes split depends on which of their states the search found.", "The remaining notes are on the crystal's structure and ground state.", "The crystal's relaxation began in space group P6_3/mmc with 30 atoms in the primitive cell, and didn't keep that symmetry."]}, "run_times": {"this_property": ["Our DFT code, r²SCAN+U single point, 216 runs (spin-polarised): from 53 s (30 atoms, 128 k-points) to 12 min (60 atoms, 64 k-points) on 16 vCPUs, summing to 14 h.", "phonopy, phonon spectrum and thermal properties from given force constants (30 atoms): 4 s on 4 vCPUs (Intel Xeon).", "phonopy, phonon density of states from given force constants (30 atoms): 2 s on 4 vCPUs (Intel Xeon).", "Together these used 216 vCPU-hours."]}}